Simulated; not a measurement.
{"formula": "CsRb4K3F8", "space_group": "R-3m", "property": "relaxed structure and formation energy", "method": {"name": "r²SCAN", "program": "dft", "known_error": "On oxides and halides in our tests, it missed measured formation enthalpies by 0.07 eV per atom and volumes by 1% on average. Its competing phases and elements may have used any of our builds. Put on one zero, their energies agreed within 0.13 meV per atom in nine of ten, but about one magnetic run in fifty ended in another state."}, "notes": ["A learned potential took the relaxation's first steps, and DFT finished it. No distortion of lower symmetry was looked for, except any that an order of spins or orbitals brings, so the crystal may be unstable against one.", "The hull is built from a list of measured and predicted phases of these elements, in the same method. Most of those were relaxed by a learned potential and then loosely by DFT, which in a few left the potential's cell as it was.", "A label such as Rb1 counts that element's sites, in the structure's order.", "The formation energy is relative to bcc Cs, bcc Rb, bcc K and F₂ molecules.", "Our list of phases has no other structure of this formula, so none was compared.", "The gap of a halide in r²SCAN is typically 25 to 35% too narrow, by our tests."], "caution": "Some of these results are doubtful; see the notes after them.", "structure": {"cell": {"a": 7.891, "c": 19.332}, "sites": [["Cs", "3a", 0, 0, 0], ["Rb", "3b", 0, 0, 0.5], ["Rb", "9d", 0.5, 0, 0.5], ["K", "9e", 0.5, 0, 0], ["F", "6c", 0, 0, 0.2542], ["F", "18h", 0.1594, 0.8406, 0.5848]], "relaxed_in": "r²SCAN", "before_relaxation": {"source": "a calculated one from the Alexandria database", "space_group": "R-3m", "cell": {"a": 8.022, "c": 19.634}, "sites": [["Cs", "3a", 0, 0, 0], ["Rb", "3b", 0, 0, 0.5], ["Rb", "9d", 0.5, 0, 0.5], ["K", "9e", 0.5, 0, 0], ["F", "6c", 0, 0, 0.2537], ["F", "18h", 0.1602, 0.8398, 0.5847]]}}, "values": {"formation_energy_eV_per_atom": -2.871, "energy_above_hull_meV_per_atom": 19, "cohesive_energy_eV_per_atom": 3.7, "band_gap_eV": 6.18, "density_g_per_cm3": 3.56, "volume_Å3_per_atom": 21.72, "magnetic_order": "none", "dimensions_of_bonding": 3, "is_polar": false, "nearest_neighbours_Å": {"K–F": 2.73, "Rb–F": 2.73, "Cs–F": 2.86}, "neighbours": {"Cs": "6 F at 2.86 Å [CsF₆ octahedron]", "Rb1": "6 F at 2.73 Å [RbF₆ octahedron]", "Rb2": "6 F (2 at 2.84 and 4 at 2.85 Å) [RbF₆ octahedron]", "K": "6 F (4 at 2.73 and 2 at 2.74 Å) [KF₆ octahedron]", "F1": "3 K at 2.74 Å and 3 Rb at 2.84 Å", "F2": "3 Rb (1 at 2.73 and 2 at 2.85 Å), 2 K at 2.73 Å and 1 Cs at 2.86 Å"}, "shortest_distances_of_other_pairs_Å": {"Cs–K": 3.95, "Rb–Rb": 3.95, "K–K": 3.95, "Cs–Rb": 3.95, "Rb–K": 3.95}, "lowest_mixture_of_other_formulas": [{"formula": "RbF", "space_group": "Fm-3m", "share_of_atoms": 0.5, "formation_energy_eV_per_atom": -2.87, "structure_is_from": "the Materials Project"}, {"formula": "KF", "space_group": "Fm-3m", "share_of_atoms": 0.375, "formation_energy_eV_per_atom": -2.929, "structure_is_from": "the Materials Project"}, {"formula": "CsF", "space_group": "Fm-3m", "share_of_atoms": 0.125, "formation_energy_eV_per_atom": -2.856, "structure_is_from": "the Materials Project"}], "energy_above_that_mixture_meV_per_atom": 19}, "notes_on_the_results": {"notes": ["No moments survive from a start with parallel spins.", "Whether the band gap is direct is left open, since the calculated cell is nearly 4 copies of a smaller one, whose bands it folds together."]}, "run_times": {"relaxation_and_ground_state": ["The learned potential PET-MAD, first guess at the structure, which DFT may not use (16 atoms): 14 s on 4 vCPUs (Intel Xeon).", "r²SCAN single point, 2 runs (16 atoms): 13 s (5×5×5 k-mesh) and 14 s (3×3×3 k-mesh, spin-polarised) on 4 vCPUs (Intel Xeon).", "r²SCAN relaxation (16 atoms, 3×3×3 k-mesh, 4 steps): 11 s on 4 vCPUs (Intel Xeon).", "r²SCAN single point with band energies (16 atoms, 3×3×3 k-mesh, bands at 39 k-points): 8 s on 16 vCPUs (Intel Xeon).", "r²SCAN single point with band energies (16 atoms, 3×3×3 k-mesh, bands at 29 k-points): 13 s on 4 vCPUs (Intel Xeon).", "Together these used 6.5 vCPU-minutes."]}}